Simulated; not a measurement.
{"formula": "LaP", "space_group": "Fm-3m", "property": "Bader charges", "method": {"name": "r²SCAN+rVV10, with Bader's analysis of the density", "program": "our DFT code", "known_error": "In our tests on over 100 crystals, our DFT code's and VASP's mean charges of an element differed by 0.01 e in the median, and by about 0.3 e at most, in perchlorates, where our DFT code's match a calculation with all the electrons."}, "notes": ["A Bader charge is not an oxidation state: in a salt it's usually smaller, and in an alloy it also counts how the atoms share the space.", "Our own script averages the atoms' charges, and gives any maximum of the density on a bond between two like atoms of a non-metal or metalloid to those atoms.", "Electrons between the atoms, as in an electride, count as an atom's unless the density has a maximum there."], "caution": "The crystal's structure or ground state is in some doubt; see the notes after the results.", "structure": {"cell": {"a": 6.05}, "sites": [["La", "4a", 0, 0, 0], ["P", "4b", 0.5, 0.5, 0.5]], "relaxed_in": "r²SCAN+rVV10", "starting_structure": "a measured one from the Crystallography Open Database"}, "values": {"mean_charges_e": {"La": 1.72, "P": -1.72}, "mean_basin_volumes_Å3": {"La": 22.4, "P": 33.0}}, "ground_state": {"method": "r²SCAN+rVV10", "program": "our DFT code", "energy_above_hull_meV_per_atom": 0, "magnetic_order": "none"}, "notes_on_the_results": {"notes": ["The remaining notes are on the crystal's structure and ground state.", "The ground state's bands, in r²SCAN+rVV10, touch or overlap only slightly, and that functional can close a real gap."]}, "run_times": {"this_property": ["Our DFT code, r²SCAN+rVV10 single point with Bader charges (2 atoms, 16×16×16 k-mesh): 3 s on 4 vCPUs (AMD EPYC)."]}}